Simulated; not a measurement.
{"formula": "NiFeN", "space_group": "P4/mmm", "property": "magnetic moments under pressure", "method": {"name": "r²SCAN, from cells of slightly less and more volume with the shape and atoms relaxed, at 0 K", "program": "dft", "known_error": "In our tests of r²SCAN on three strongly magnetic metals, the net moment's fall with pressure was within 12% of the measured one in two of them, but three times too small in YFe₂, and in 29 crystals whose d ln m/d ln V was 1 or more, another meta-GGA found no magnetic order in half, and typically differed by a factor of two in the rest."}, "notes": ["The remaining notes are on the crystal's structure and ground state.", "r²SCAN can give a metal moments that are too large, or that the real one lacks, and can choose the wrong order."], "caution": "The crystal's structure or ground state is in some doubt; see the notes after the results.", "structure": {"cell": {"a": 2.805, "c": 3.712}, "sites": [["Ni", "1a", 0, 0, 0], ["Fe", "1d", 0.5, 0.5, 0.5], ["N", "1b", 0, 0, 0.5]], "relaxed_in": "r²SCAN", "starting_structure": "a calculated one from the Materials Project"}, "values": {"log_moment_slope_with_log_volume": 0.98, "hydrostatic_bulk_modulus_GPa": 198}, "ground_state": {"method": "r²SCAN", "program": "dft", "energy_above_hull_meV_per_atom": 97, "magnetic_order": "ferromagnetic", "kind_of_order_is_decided_in_this_method": false}, "notes_on_the_results": {"notes": ["With 2% less and more volume (steps of 0.02 in ln V), and the shape and atoms relaxed, in the same magnetic order, the pressure changes by +4.11 and −3.82 GPa, which is a bulk modulus of 198 GPa. Each 1% of volume changes a by 0.39% and c by 0.22%.", "The integral of the spin density's size, which is 1.09 μB per atom, changes by −2.12% when squeezed and by +1.79% when stretched, so d ln m/d ln V is 0.98. The net moment changes by −0.046 and +0.032 μB per formula unit.", "The remaining notes are on the crystal's structure and ground state.", "The magnetic order is undecided, since the lowest states are too close to rank with confidence."]}, "run_times": {"this_property": ["r²SCAN relaxation in a fixed cell, 5 runs (3 atoms, 6,936 k-points, spin-polarised, 1 step): 7 to 9 s each on 16 vCPUs (AMD EPYC), summing to 40 s."]}}